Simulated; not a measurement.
{"formula": "La2NiIr3Si4", "space_group": "P-4m2", "property": "Bader charges", "method": {"name": "r²SCAN, with Bader's analysis of the density", "program": "our DFT code", "known_error": "In our tests on over 100 crystals, our DFT code's and VASP's mean charges of an element differed by 0.01 e in the median, and by about 0.3 e at most, in perchlorates, where our DFT code's match a calculation with all the electrons."}, "notes": ["Sites are numbered by element in the order of the structure's list, and are given only where an element's atoms differ by 0.05 e or more.", "A Bader charge is not an oxidation state: in a salt it's usually smaller, and in an alloy it also counts how the atoms share the space.", "Our own script averages the atoms' charges, and gives any maximum of the density on a bond between two like atoms of a non-metal or metalloid to those atoms.", "Electrons between the atoms, as in an electride, count as an atom's unless the density has a maximum there.", "The values leave out spin–orbit coupling."], "caution": "The crystal's structure or ground state is in some doubt; see the notes after the results.", "values": {"mean_charges_e": {"La": 1.6, "Ni": -0.22, "Ir": -1.88, "Si": 0.67}, "charges_of_unlike_sites_e": {"Ir1": -1.63, "Ir2": -2.0, "Si1": 0.89, "Si2": 0.9, "Si3": 0.44}, "mean_basin_volumes_Å3": {"La": 19.4, "Ni": 14.0, "Ir": 23.7, "Si": 12.5}}, "structure": {"cell": {"a": 4.192, "c": 9.909}, "sites": [["La", "2g", 0, 0.5, 0.2528], ["Ni", "1a", 0, 0, 0], ["Ir", "1b", 0.5, 0.5, 0], ["Ir", "2g", 0, 0.5, 0.6268], ["Si", "1c", 0.5, 0.5, 0.5], ["Si", "1d", 0, 0, 0.5], ["Si", "2g", 0, 0.5, 0.8748]], "relaxed_in": "r²SCAN", "starting_structure": "a calculated one from the Alexandria database"}, "ground_state": {"method": "r²SCAN", "program": "our DFT code", "energy_above_hull_meV_per_atom": 53, "magnetic_order": "antiferromagnetic", "kind_of_order_is_decided_in_this_method": false}, "notes_on_the_results": {"notes": ["The remaining notes are on the crystal's structure and ground state.", "The magnetic order is undecided, since the lowest states are too close to rank with confidence. DFT often gives a metal weak moments that the real one lacks, so this one's may not be real."]}, "run_times": {"this_property": ["Our DFT code, r²SCAN single point with Bader charges (20 atoms, 288 k-points, spin-polarised): 67 s on 16 vCPUs (AMD EPYC)."]}}